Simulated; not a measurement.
{"formula": "USnCl6", "space_group": "P-31c", "property": "magnetic ground state among collinear orders", "method": {"name": "r²SCAN+U (U = 1 eV on uranium)", "program": "dft", "known_error": "On oxides and halides of Ce and uranium we have tested it on only two measured magnets, which are too few to give its error."}, "notes": ["The moments are spins alone, and a site's is that within a sphere whose radius is about 0.4 of its atom's shortest bond.", "The values with spin–orbit coupling rest on a further run, with no atom moved and the spins started along c. All the others leave it out. A small change in an actinide's spin doesn't show that the coupling matters little.", "The moments on uranium are the spins alone, without the orbital moment, which opposes the spin and is usually as large or larger. The real moments on uranium, and their order, may be quite different, or they may vanish.", "In our tests on UO₂, CeO₂ and CeF₃, the gap in r²SCAN+U was about 1 to 3 eV too narrow (against the measured gaps in Chen and Kaltsoyannis, J. Phys. Chem. C 126, 11426, 2022; Lukens et al., Chemical Science, 2023; and Itoh et al., Journal of Luminescence, 2009).", "With spin–orbit coupling a gap in r²SCAN+U is usually too narrow, so it needn't be nearer the real one than the gap without."], "caution": "Some of these results are doubtful; see the notes after them.", "structure": {"cell": {"a": 6.685, "c": 12.716}, "sites": [["U", "2c", "1/3", "2/3", 0.25], ["Sn", "2b", 0, 0, 0], ["Cl", "12i", 0.0081, 0.351, 0.1285]], "relaxed_in": "r²SCAN+U (U = 1 eV on uranium)", "starting_structure": "a calculated one, made by putting other elements into a structure from the Materials Project or the Crystallography Open Database and relaxing it with the learned potential PET-OMat"}, "values": {"magnetic_order": "ferromagnetic", "kind_of_order_is_decided_in_this_method": false, "net_moment_μB_per_formula_unit": 2.0, "magnetisation_T": 0.095, "site_moments_μB": {"U": 1.9}, "with_spin_orbit": {"sizes_of_spin_moments_μB": {"U": 1.78}, "net_spin_moment_μB_per_formula_unit": 1.9}, "without_it_on_the_same_k_points": {"sizes_of_spin_moments_μB": {"U": 1.9}, "net_spin_moment_μB_per_formula_unit": 2.0}, "list_of_orders": [{"order": "spins opposed in 2/3 of the U–U pairs at 6.69 Å and 2/3 at 7.44 Å", "energy_meV_per_magnetic_atom": 0.0}, {"order": "parallel spins", "energy_meV_per_magnetic_atom": 0}, {"order": "spins opposed in none of the U–U pairs at 6.69 Å and half at 7.44 Å", "energy_meV_per_magnetic_atom": 0.1}, {"order": "spins opposed in none of the U–U pairs at 6.69 Å and all at 7.44 Å", "energy_meV_per_magnetic_atom": 0.1}]}, "ground_state": {"method": "r²SCAN+U", "program": "dft", "energy_above_hull_meV_per_atom": 27}, "notes_on_the_results": {"notes": ["By their coarse meshes of k-points, the list's energies can be several meV off.", "The lowest orders that were compared lie within 1 meV per magnetic atom of each other, so in this method the crystal would order only below about 10 K, if at all, unless other pairs of spins couple more strongly.", "The magnetic order is undecided, since the lowest states are too close to rank with confidence. One of them has opposed spins and no net moment, and the values are for another.", "This is the lowest state found from seven collinear starts. The list's distances and energies, per U, are from rougher runs with fewer k-points, on the structure relaxed from parallel spins. The gap depends on the order: in r²SCAN+U and on the same k-points, another state, with opposed spins and no net moment, has a gap that is 0.16 eV wider. The list leaves out further states, from +0.2 up.", "The electrons with a U may settle in several states, and this is the lowest that a search found in this cell."]}}